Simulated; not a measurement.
{"formula": "CsBe2MnCl8", "space_group": "P-1", "property": "band gap", "method": {"name": "HSE06, without phonons or spin–orbit coupling", "program": "dft", "known_error": "In our tests on 44 magnetic insulators of 3d metals, HSE06 missed the measured gap, mostly an edge of absorption, by 0.7 eV on average, and was usually too wide."}, "notes": ["The least direct gap is taken within one spin.", "HSE06's band edges were sought on its k-mesh, at points where the ground state's bands lie at or near their edges, and where its own levels pointed to a narrower gap. So a place that symmetry doesn't fix is usually taken from those bands, and is only rough.", "HSE06 can hold up moments and open a false gap in a compound that is really a metal, as many with one d electron or a mixed valence are.", "Coordinates of k are in the reciprocal axes of the conventional cell.", "The remaining notes are on the crystal's structure and ground state.", "r²SCAN+U+rVV10 can choose the wrong magnetic order, or give one to a crystal that really has none."], "caution": "The crystal's structure or ground state is in some doubt; see the notes after the results.", "values": {"band_gap_eV": 1.14, "gap_type": "indirect", "valence_top_at": "zone-boundary point k = (0, 0, 0.5)", "conduction_bottom_at": "near k = (0.11, 0.4, −0.11)", "least_direct_gap_eV": 1.33, "least_direct_gap_at": "near k = (0.05, 0.15, −0.24)", "sizes_of_the_largest_moments_within_atomic_spheres_μB": {"Mn": 3.83}}, "structure": {"cell": {"a": 5.944, "b": 5.964, "c": 9.583, "alpha": 74.83, "beta": 72.46, "gamma": 61.56}, "sites": [["Cs", "1a", 0, 0, 0], ["Be", "2i", 0.2289, 0.2374, 0.2718], ["Mn", "1h", 0.5, 0.5, 0.5], ["Cl", "2i", 0.1255, 0.4592, 0.6539], ["Cl", "2i", 0.22, 0.8952, 0.336], ["Cl", "2i", 0.3108, 0.323, 0.0577], ["Cl", "2i", 0.4689, 0.7667, 0.6527]], "relaxed_in": "r²SCAN+U+rVV10 (U = 1.7 eV on Mn)", "starting_structure": "a calculated one from the Alexandria database"}, "ground_state": {"method": "r²SCAN+U+rVV10", "program": "dft", "energy_above_hull_meV_per_atom": 52, "band_gap_eV": 0.29, "magnetic_order": "ferromagnetic", "kind_of_order_is_decided_in_this_method": false}, "notes_on_the_results": {"notes": ["Both edges belong to the majority spin.", "The remaining notes are on the crystal's structure and ground state.", "The crystal's relaxation moved far from the starting structure.", "The crystal's relaxation began in space group R-3 with 12 atoms in the primitive cell, and didn't keep that symmetry.", "The magnetic order is undecided, since the lowest states are too close to rank with confidence."]}, "run_times": {"this_property": ["HSE06 single point with band energies, 2 runs (12 atoms, 32 k-points, spin-polarised): 20 s (bands at 5 k-points) and 23 s (bands at 14 k-points) on 16 vCPUs (AMD EPYC)."]}}